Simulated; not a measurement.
{"formula": "La4Al2O9", "space_group": "P2_1/c", "property": "orbital make-up of the electronic states", "method": {"name": "r²SCAN, with Löwdin's projections of the states", "program": "our DFT code", "known_error": "In our tests on 61 crystals, our DFT code and VASP agreed within 0.05 eV on a centre and 1 point on a share nine times in ten, but another choice of orbitals often changes a share by 10 to 60% of itself, and typically moves a centre by 0.1 eV, or by 0.3 for an early metal's d and 0.7 for a metal's p."}, "notes": ["Our DFT code projects the states on free atoms' orbitals, made orthogonal by Löwdin's method, and our own script averages over energy, so counts and shares are approximate.", "A shell's centre is the mean energy of the middle 80% of its filled states, over all its element's atoms, and its marks are the means around their 10% and 90% points. Its count includes its share of the bonds, so a formally empty shell has one too.", "What a shell has below the lowest energy that is counted, as in the 2s bands of N, O and F, is left out, so its count can be short.", "Energies are from the valence-band top, and states are counted down to −12 eV. A shell may have gaps between its marks, so its centre is a mean and needn't be a level. Weight in a distant band can pull a mark far out, and the centre too.", "The shares of the highest filled and the lowest empty state are means over any states that are degenerate with them. Those within 0.3 eV can differ, since a flatter band nearby can outweigh that state.", "The d shell of La is wide enough to take in part of the neighbours' states, so its weight in the filled states can be too high.", "The f shell of La is empty in the free atom, so its count is mixed in from other states, and its weight in the filled states depends much on the projection.", "r²SCAN puts the empty f levels of La too low, so their share of the lowest empty states can be too high.", "The remaining notes are on the crystal's structure and ground state.", "The gap in r²SCAN is typically 20 to 30% too narrow, by our tests."], "caution": "Some of these results are doubtful; see the notes after them.", "values": {"filled_shells": {"La 5d": {"electrons_per_atom": 1.1, "centre_eV": -1.75, "lower_mark_eV": -3.0, "upper_mark_eV": -0.6}, "La 4f": {"electrons_per_atom": 0.2, "centre_eV": -0.81, "lower_mark_eV": -2.3, "upper_mark_eV": -0.2}, "Al 3p": {"electrons_per_atom": 0.7, "centre_eV": -2.48, "lower_mark_eV": -3.5, "upper_mark_eV": -1.2}, "O 2p": {"electrons_per_atom": 4.9, "centre_eV": -1.37, "lower_mark_eV": -3.1, "upper_mark_eV": -0.3}}, "shares_within_0.3_eV_of_the_valence_band_top_percent": {"O 2p": 90, "La 4f": 4, "La 5d": 2, "the rest": 4}, "shares_within_0.3_eV_of_the_conduction_band_bottom_percent": {"La 5d": 18, "O 2p": 8, "La 4f": 6, "Al 3p": 6, "the rest": 63}, "shares_of_the_highest_filled_state_percent": {"O 2p": 90, "La 4f": 4, "La 5d": 2, "the rest": 5}, "shares_of_the_lowest_empty_state_percent": {"La 5d": 14, "O 2p": 6, "Al 3p": 5, "La 4f": 3, "the rest": 72}}, "structure": {"cell": {"a": 7.946, "b": 11.087, "c": 11.449, "beta": 109.82}, "sites": [["La", "4e", 0.0246, 0.0943, 0.2922], ["La", "4e", 0.1667, 0.6256, 0.5737], ["La", "4e", 0.3369, 0.1262, 0.9173], ["La", "4e", 0.4721, 0.5811, 0.188], ["Al", "4e", 0.1503, 0.1937, 0.6229], ["Al", "4e", 0.2721, 0.6957, 0.8689], ["O", "4e", 0.0633, 0.7392, 0.8778], ["O", "4e", 0.0703, 0.0079, 0.8981], ["O", "4e", 0.1374, 0.2284, 0.4708], ["O", "4e", 0.2029, 0.0445, 0.6748], ["O", "4e", 0.2694, 0.7172, 0.2388], ["O", "4e", 0.281, 0.2156, 0.2471], ["O", "4e", 0.279, 0.5443, 0.8268], ["O", "4e", 0.4146, 0.7336, 0.0172], ["O", "4e", 0.4252, 0, 0.1064]], "relaxed_in": "r²SCAN", "starting_structure": "a calculated one from the Materials Project"}, "ground_state": {"method": "r²SCAN", "program": "our DFT code", "energy_above_hull_meV_per_atom": 12, "magnetic_order": "none"}, "notes_on_the_results": {"notes": ["The rest of the states lies in shells that aren't named, such as most elements' outer s, or in no orbital, as between the atoms. At the conduction-band bottom it is so large that the named shells are a poor description. Most metals' empty p shells aren't projected on, so their neighbours' counts and shares take in part of that weight."]}, "run_times": {"this_property": ["Our DFT code, r²SCAN single point with density of states (60 atoms, 36 k-points, 240-point k-mesh for the density of states): 8.1 min on 16 vCPUs (AMD EPYC)."]}}